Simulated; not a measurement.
{"formula": "Cs2PbF8", "space_group": "C2/m", "property": "Bader charges", "method": {"name": "r²SCAN, with Bader's analysis of the density", "program": "our DFT code", "known_error": "In our tests on over 100 crystals, our DFT code's and VASP's mean charges of an element differed by 0.01 e in the median, and by about 0.3 e at most, in perchlorates, where our DFT code's match a calculation with all the electrons."}, "notes": ["Sites are numbered by element in the order of the structure's list, and are given only where an element's atoms differ by 0.05 e or more.", "A Bader charge is not an oxidation state: in a salt it's usually smaller, and in an alloy it also counts how the atoms share the space.", "Our own script averages the atoms' charges, and gives any maximum of the density on a bond between two like atoms of a non-metal or metalloid to those atoms.", "The values leave out spin–orbit coupling.", "The remaining notes are on the crystal's structure and ground state.", "The gap of a halide in r²SCAN is typically 25 to 35% too narrow, by our tests."], "values": {"mean_charges_e": {"Cs": 0.95, "Pb": 2.48, "F": -0.55}, "charges_of_unlike_sites_e": {"F1": -0.73, "F2": -0.01, "F3": -0.73}, "mean_basin_volumes_Å3": {"Cs": 36.2, "Pb": 13.1, "F": 16.8}}, "structure": {"cell": {"a": 13.089, "b": 7.685, "c": 7.344, "beta": 122}, "sites": [["Cs", "4i", 0.2132, 0, 0.7803], ["Pb", "2a", 0, 0, 0], ["F", "4i", 0.0472, 0, 0.3185], ["F", "4i", 0.4889, 0, 0.896], ["F", "8j", 0.1309, 0.1848, 0.0608]], "relaxed_in": "r²SCAN", "starting_structure": "a calculated one from the Alexandria database"}, "ground_state": {"method": "r²SCAN", "program": "our DFT code", "energy_above_hull_meV_per_atom": 60, "magnetic_order": "none"}, "notes_on_the_results": {"notes": ["The basins leave out 30% of the cell, where the density is under 0.001 electrons per bohr³."]}, "run_times": {"this_property": ["Our DFT code, r²SCAN single point with Bader charges (11 atoms, 5×5×5 k-mesh): 31 s on 4 vCPUs (Intel Xeon)."]}}